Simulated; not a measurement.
{"formula": "CaMgIn2", "space_group": "Pnma", "property": "Bader charges", "method": {"name": "r²SCAN, with Bader's analysis of the density", "program": "our DFT code", "known_error": "In our tests on over 100 crystals, our DFT code's and VASP's mean charges of an element differed by 0.01 e in the median, and by about 0.3 e at most, in perchlorates, where our DFT code's match a calculation with all the electrons."}, "notes": ["Sites are numbered by element in the order of the structure's list, and are given only where an element's atoms differ by 0.05 e or more.", "A Bader charge is not an oxidation state: in a salt it's usually smaller, and in an alloy it also counts how the atoms share the space.", "Our own script averages the atoms' charges, and gives any maximum of the density on a bond between two like atoms of a non-metal or metalloid to those atoms.", "Electrons between the atoms, as in an electride, count as an atom's unless the density has a maximum there."], "structure": {"cell": {"a": 7.722, "b": 4.75, "c": 11.337}, "sites": [["Ca", "4c", 0.2149, 0.25, 0.1769], ["Mg", "4c", 0.4515, 0.25, 0.9053], ["In", "4c", 0.0699, 0.25, 0.8423], ["In", "4c", 0.2878, 0.25, 0.4675]], "relaxed_in": "r²SCAN", "starting_structure": "a calculated one from the Alexandria database"}, "values": {"mean_charges_e": {"Ca": 1.34, "Mg": 1.3, "In": -1.32}, "charges_of_unlike_sites_e": {"In1": -1.18, "In2": -1.46}, "mean_basin_volumes_Å3": {"Ca": 16.1, "Mg": 10.1, "In": 38.9}}, "ground_state": {"method": "r²SCAN", "program": "our DFT code", "energy_above_hull_meV_per_atom": 27, "magnetic_order": "none"}, "run_times": {"this_property": ["Our DFT code, r²SCAN single point with Bader charges (16 atoms, 240 k-points): 12 s on 16 vCPUs (AMD EPYC)."]}}